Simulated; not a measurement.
{"what": "The passage of one Re atom through monolayer 1H-WS₂ with two neighbouring S vacancies in the upper face.", "series": ["Metals through monolayer 1H-WS₂ with two neighbouring S vacancies in the upper face (the metal changes)", "Re through openings in monolayer 1H-WS₂ (the opening changes)"], "method": "Plane-wave PAW DFT in our DFT code, with a smooth cutoff about 420 eV, Gaussian smearing of 0.01 eV, a dipole correction and a search for lower electronic states at each minimum and top. Structures, and every value that names no other method, are from r²SCAN+rVV10 on Γ alone, at its own lattice constant. The values of HSE06+rVV10, rev-vdW-DF2, RPBE are single points at those structures, and not their own minima or saddles. HSE06's rVV10 has our DFT code's own fitted damping. RPBE has no dispersion. Each value under energies includes the change that r²SCAN+rVV10 gave on a Γ-centred 3×3 k-mesh. The periodic cell is neutral, with one guest, and the sheet free-standing, with no substrate, metal film or field. Energies are static, with no zero-point or thermal terms, and with collinear spin and no spin–orbit coupling.", "search": "The learned potential PET-MAD-S 1.6 proposed the structures: it dropped the atom on up to ten spots of each face (or of one, where they're alike) and put it at 16 random places in the sheet, all within 2.3 Å of the defect's middle, and relaxed 14 ways through, of which 3 had their minima relaxed in DFT. The minima and tops given here were then relaxed in r²SCAN+rVV10, with every atom free and the cell fixed, the tops by a climbing elastic band. The atom was also dropped into the widest channel in r²SCAN+rVV10 itself. The path is the lowest over all those hops, which may be joined through copies by symmetry. Hops that looked far lower than the highest weren't climbed. No path was tried on which the atom stays behind in place of one of the sheet's, so a lower route may exist. Bands were split at their relaxed dips, which then count as stops.", "lab_check": "The barriers are unchecked, as we found no measured one for a metal's passage through a known opening. Against related measurements, mostly on supported sheets or bulk crystals, r²SCAN+rVV10 missed two of our marks. Taking a top under the free atom's energy plus 0.3 eV as passable, it gave 4 of 5 reported outcomes (3 of them inferred with DFT's help), but not the only one that was blocked, Au at bilayer silica. For K on graphene it gave a binding 46% (0.46 eV) stronger, and a height just over 7% lower, than those on graphite, against marks of 25% and 7%. It met our marks on 6 bond lengths in graphene's holes (1.2% off on average; 4 are EXAFS fits of N-doped carbon powders) and on adatoms' sites and magnetism (5 of 6 right, but not Co's site).", "known_errors": "The search can miss a lower path or minimum. A second one, with other random starts and twice the effort, moved 5 of 58 random cases' barriers by over 0.1 eV: one down by 0.4 eV (53%), and four up by 8 to 14%. Another learned potential led DFT to a barrier over 0.1 eV lower in 2 of 27 (by 4 to 5%), and to such a deeper minimum in 1 of 28 (by 7% of its binding). Cells about twice as large moved 10 barriers by 0.05 eV on average (1.5% of their mean, but 45% of the smallest), and their binding energies by up to 7%, though the cases that depend most on the k-mesh weren't among them. In 4 cases VASP, on the same structures, differed by up to 0.02 eV in the barrier (at most 8%) and up to 0.13 eV in the binding energy (29% of that one).", "definitions": "A minimum counts if the guest has pulled none of the sheet's atoms from its place and lies within 3.1 Å of the defect's axis, or else only where no other was found. A landing is the lowest such one that an atom dropped from that side relaxed into, which can lie within the sheet, or at which the proposed paths stopped at over 2.1 Å from the middle on that side, if the way from there has the same top. A barrier is the path's top over that landing, so it leaves out the energy to get away again afterwards. The binding energy is the free atom's and the empty sheet's, less that of the deepest minimum that counts, which needn't lie on the path. A height is over the sheet's middle plane, as that lies about the atom. The solid metal is hcp Re.", "empty_sheet": {"cell": "W27S52", "unstrained_lattice_constant_A": 3.17, "faces_are_alike": false, "widest_straight_channel_radius_to_the_nuclei_A": 1.66, "cell_moment_muB": {"r²SCAN+rVV10": 0.0, "HSE06+rVV10": 0.0, "rev-vdW-DF2": 0.0, "RPBE": 0.0}, "highest_filled_and_lowest_empty_level_from_the_upper_vacuum_eV": {"r²SCAN+rVV10": [-5.89, -4.6], "HSE06+rVV10": [-6.15, -4.44]}, "about": "This is the lowest form that was found from starts near the plain cut. One whose atoms have hopped to other sites could be lower.", "largest_move_as_the_opening_relaxed_A": 0.27}, "free_atom_moment_muB": {"r²SCAN+rVV10": 5.0, "HSE06+rVV10": 5.0, "rev-vdW-DF2": 5.0, "RPBE": 5.0}, "outcome": "On the way from below the atom meets a trap, out of which it has to climb about 3.1 eV in r²SCAN+rVV10, more than the barrier from that side. In r²SCAN+rVV10 the cell's moment is 3 μB at the upper landing and 1 at the top, so the barrier assumes that the spin changes freely on the way.", "energies": {"barrier_from_above_eV": {"HSE06+rVV10": 3.74, "rev-vdW-DF2": 3.41, "RPBE": 3.81}, "barrier_from_below_eV": {"HSE06+rVV10": 2.17, "rev-vdW-DF2": 2.39, "RPBE": 2.71}, "binding_energy_eV": {"r²SCAN+rVV10": 4.86, "HSE06+rVV10": 4.72, "rev-vdW-DF2": 4.8, "RPBE": 3.79}, "top_over_the_free_atom_eV": {"HSE06+rVV10": -0.99, "rev-vdW-DF2": -1.4, "RPBE": 0.02}, "deepest_minimum_over_the_solid_metal_eV": {"r²SCAN+rVV10": 3.1}, "top_over_the_solid_metal_eV": {"r²SCAN+rVV10": 6.79}, "deepest_minimum_over_an_adatom_on_the_perfect_sheet_eV": {"r²SCAN+rVV10": -3.71, "HSE06+rVV10": -3.89, "rev-vdW-DF2": -3.45, "RPBE": -3.35}, "top_over_an_adatom_on_the_perfect_sheet_eV": {"HSE06+rVV10": -0.15, "rev-vdW-DF2": -0.05, "RPBE": 0.46}}, "rates": {"about": "log₁₀ of the passages a second of an atom at the upper landing, by Arrhenius's law with an assumed, and not calculated, attempt frequency of 10¹³ per second. It leaves out getting away on the far side, and the atom's leaving by easier ways.", "at_100_C": {"r²SCAN+rVV10": -36.7, "HSE06+rVV10": -37.5, "rev-vdW-DF2": -33.1, "RPBE": -38.5, "spread_in_decades": 5.4}, "at_400_C": {"r²SCAN+rVV10": -14.6, "HSE06+rVV10": -15.0, "rev-vdW-DF2": -12.5, "RPBE": -15.5, "spread_in_decades": 3.0}}, "landing_from_above": {"height_A": 1.85, "nearest_neighbours_A": {"W": [2.52, 2.6, 2.7]}, "guest_hirshfeld_moment_muB": 2.32, "guest_bader_charge_e": 0.09, "largest_move_of_a_sheet_atom_A": 0.1, "cell_moment_muB": {"r²SCAN+rVV10": 3.0, "HSE06+rVV10": 3.0, "rev-vdW-DF2": 3.0, "RPBE": 3.0}, "highest_filled_and_lowest_empty_level_from_the_upper_vacuum_eV": {"r²SCAN+rVV10": [-5.35, -4.51], "HSE06+rVV10": [-5.68, -4.33]}}, "landing_from_below": {"nearest_neighbours_A": {"W": [2.21, 3.19, 3.19], "S": [2.25, 2.25, 2.27]}, "guest_hirshfeld_moment_muB": 0.07, "guest_bader_charge_e": 0.73, "sheet_bonds_opened": ["S–W from 2.37 to 3.54 Å", "S–W from 2.37 to 3.54 Å", "S–W from 2.38 to 3.75 Å"], "sheet_bonds_made": ["S–W from 3.72 to 2.67 Å"], "largest_move_of_a_sheet_atom_A": 1.19, "cell_moment_muB": {"r²SCAN+rVV10": 1.0, "HSE06+rVV10": 1.0, "rev-vdW-DF2": 1.0, "RPBE": 1.0}, "highest_filled_and_lowest_empty_level_from_the_upper_vacuum_eV": {"r²SCAN+rVV10": [-5.39, -4.85], "HSE06+rVV10": [-5.69, -4.7]}}, "top_of_the_path": {"nearest_neighbours_A": {"W": [2.32, 2.42, 2.75, 2.88], "S": [2.33, 2.44]}, "guest_hirshfeld_moment_muB": 0.8, "guest_bader_charge_e": 0.0, "sheet_bonds_opened": ["S–W from 2.37 to 3.53 Å"], "sheet_bonds_made": ["S–W from 3.99 to 2.66 Å"], "largest_move_of_a_sheet_atom_A": 1.26, "cell_moment_muB": {"r²SCAN+rVV10": 1.0, "HSE06+rVV10": 1.0, "rev-vdW-DF2": 1.0, "RPBE": 1.0}, "highest_filled_and_lowest_empty_level_from_the_upper_vacuum_eV": {"r²SCAN+rVV10": [-5.3, -4.87], "HSE06+rVV10": [-5.54, -4.76]}, "energy_of_bending_the_sheet_alone_eV": 5.85}, "path": {"about": "From above to below, in r²SCAN+rVV10, without the finer mesh. Energies count from the landing from above, and the images' include the smearing's entropy.", "steps": [{"minimum_eV": 0.0, "height_A": 1.85, "nearest_neighbours_A": {"W": [2.52, 2.6, 2.7]}}, {"hop": "climbed", "top_eV": 3.62, "images_height_A": [1.85, 1.27, 0.91, 0.76, 0.55, 0.04], "images_eV": [0.0, 1.37, 2.09, 2.32, 3.62, 3.24], "images_cell_moment_muB": [3.0, 3.0, 1.0, 1.0, 1.0, 1.0]}, {"minimum_eV": 3.24, "height_A": 0.02, "nearest_neighbours_A": {"W": [2.29, 2.41, 2.57, 3.17], "S": [2.32, 2.42, 2.43]}}, {"hop": "climbed", "top_eV": 3.45, "images_height_A": [0.02, 0.0, -0.11, -0.2, -0.23], "images_eV": [3.24, 3.28, 3.45, 3.4, 3.38], "images_cell_moment_muB": [1.0, 1.0, 1.0, 1.0, 1.0]}, {"minimum_eV": 3.38, "height_A": -0.23, "nearest_neighbours_A": {"W": [2.28, 2.41, 2.51, 3.2], "S": [2.31, 2.39, 2.42, 2.67]}}, {"hop": "climbed", "top_eV": 3.45, "images_height_A": [-0.23, -0.28, -0.26, -0.86, -0.25], "images_eV": [3.38, 3.45, 2.28, 1.36, 0.63], "images_cell_moment_muB": [1.0, 1.0, 1.0, 1.0, 1.0]}, {"minimum_eV": 0.55, "height_A": -0.23, "nearest_neighbours_A": {"S": [2.34, 2.36, 2.41, 2.41], "W": [2.39, 3.05, 3.05, 3.07, 3.17, 3.19, 3.21]}}, {"hop": "climbed", "top_eV": 3.1, "images_height_A": [-0.23, -0.9, -1.25, -1.19, -1.23, -1.36, -1.7, -1.82], "images_eV": [0.55, 1.23, 1.83, 2.67, 3.1, 2.47, 2.05, 1.55], "images_cell_moment_muB": [1.0, 1.0, 1.0, 1.0, 1.0, 1.0, 1.0, 1.0]}, {"minimum_eV": 1.55, "height_A": -1.82, "nearest_neighbours_A": {"S": [2.11, 2.42, 2.47], "W": [2.51, 2.52, 2.96, 3.25]}}, {"hop": "climbed", "top_eV": 3.3, "images_height_A": [-1.82, -1.79, -1.61, -1.67, -1.59, -1.57, -1.5, -1.78], "images_eV": [1.55, 2.21, 3.05, 3.3, 2.84, 2.55, 1.86, 1.3], "images_cell_moment_muB": [1.0, 1.0, 1.0, 1.0, 1.0, 1.0, 1.0, 1.0]}, {"minimum_eV": 1.3, "height_A": -1.78, "nearest_neighbours_A": {"S": [2.11, 2.4, 2.4], "W": [2.57, 2.57, 3.09, 3.11]}}, {"hop": "climbed", "top_eV": 3.59, "images_height_A": [-1.78, -1.51, -1.65, -1.8, -1.47, -1.23, -1.19, -1.07, -1.45], "images_eV": [1.3, 1.93, 2.81, 3.59, 3.04, 2.66, 1.57, 1.42, 1.31], "images_cell_moment_muB": [1.0, 1.0, 1.0, 1.0, 1.0, 1.0, 1.0, 1.0, 1.0]}, {"minimum_eV": 1.31, "nearest_neighbours_A": {"W": [2.21, 3.19, 3.19], "S": [2.25, 2.25, 2.27]}}], "crosses_this_far_from_the_axis_A": 0.5, "higher_paths_tops_eV": [4.11, 4.45, 4.47]}, "structures": {"about": "Cartesian positions in Å, from r²SCAN+rVV10, of the guest and of 24 of the sheet's atoms about its way.", "cell": [[14.265, 8.236, 0.0], [-14.265, 8.236, 0.0], [0.0, 0.0, 17.0]], "empty": ["W 2.26 -0.50 -0.12", "S 3.82 -1.36 1.51", "S 3.96 -1.36 -1.60", "S -3.84 1.38 1.53", "S -3.96 1.39 -1.59", "W -0.72 -0.42 -0.20", "S 0.77 -1.39 -1.75", "W -2.30 2.25 -0.09", "S -0.82 1.36 -1.75", "S -2.33 4.03 1.52", "S -2.40 4.11 -1.60", "W 0.70 2.21 -0.12", "S 2.15 1.24 1.50", "S 2.37 1.37 -1.62", "S 0.73 3.99 1.51", "S 0.80 4.10 -1.60", "W 3.91 2.26 0.03", "W -2.32 -3.15 -0.02", "S -0.73 -4.01 1.53", "S -0.77 -4.12 -1.59", "W 0.80 -3.12 -0.10", "W -3.89 -0.43 -0.02", "S -2.17 -1.25 1.49", "S -2.35 -1.36 -1.65"], "landing_from_above": ["Re -0.64 1.11 1.71", "W 2.28 -0.52 -0.12", "S 3.83 -1.38 1.52", "S 3.97 -1.36 -1.60", "S -3.88 1.36 1.56", "S -3.97 1.37 -1.57", "W -0.71 -0.49 -0.24", "S 0.83 -1.40 -1.80", "W -2.33 2.26 -0.05", "S -0.81 1.38 -1.72", "S -2.33 4.06 1.55", "S -2.38 4.13 -1.58", "W 0.78 2.26 -0.15", "S 2.16 1.24 1.52", "S 2.42 1.34 -1.64", "S 0.75 4.03 1.51", "S 0.79 4.17 -1.62", "W 3.92 2.25 0.03", "W -2.33 -3.17 -0.03", "S -0.72 -4.01 1.51", "S -0.79 -4.13 -1.61", "W 0.81 -3.13 -0.13", "W -3.93 -0.45 -0.01", "S -2.20 -1.27 1.49", "S -2.42 -1.39 -1.66"], "landing_from_below": ["Re -0.66 -0.38 -1.28", "W 2.34 -0.60 -0.22", "S 3.83 -1.39 1.47", "S 4.07 -1.41 -1.66", "S -3.81 1.39 1.48", "S -3.99 1.38 -1.60", "W -0.28 -0.16 0.88", "S 1.07 -1.60 -2.05", "W -2.30 2.31 -0.16", "S -0.85 1.73 -2.05", "S -2.32 4.04 1.50", "S -2.44 4.20 -1.62", "W 0.66 2.32 -0.22", "S 1.98 1.14 1.43", "S 2.37 1.37 -1.67", "S 0.72 4.01 1.47", "S 0.81 4.23 -1.67", "W 3.86 2.23 0.01", "W -2.35 -3.18 -0.03", "S -0.70 -4.00 1.48", "S -0.80 -4.15 -1.60", "W 0.85 -3.14 -0.16", "W -3.93 -0.44 -0.03", "S -2.27 -1.31 1.59", "S -2.58 -1.49 -1.77"], "top_of_the_path": ["Re 0.02 0.65 0.58", "W 2.42 -0.50 -0.10", "S 3.90 -1.39 1.51", "S 3.99 -1.37 -1.66", "S -3.80 1.36 1.61", "S -3.86 1.30 -1.48", "W -0.96 -1.46 0.47", "S 0.70 -1.36 -1.46", "W -2.26 2.31 -0.01", "S -0.66 1.46 -1.49", "S -2.24 4.11 1.54", "S -2.36 4.12 -1.57", "W 0.97 2.70 -0.27", "S 2.17 1.33 1.51", "S 2.45 1.40 -1.71", "S 0.86 4.26 1.47", "S 0.83 4.44 -1.81", "W 3.93 2.31 -0.07", "W -2.65 -3.39 0.07", "S -0.72 -3.87 1.55", "S -0.87 -4.10 -1.54", "W 0.95 -3.24 -0.12", "W -4.01 -0.54 0.13", "S -2.76 -1.60 1.91", "S -2.43 -1.48 -1.37"]}, "run_times": ["relaxation with r²SCAN+rVV10 in our DFT code (3 atoms): 5 s on 8 vCPUs (AMD EPYC).", "starting structures, relaxed by the learned potential PET-MAD-S 1.6 (79 atoms): 59 s on 4 vCPUs (AMD EPYC).", "r²SCAN+rVV10 relaxations in our DFT code, with searches for lower electronic states, 41 runs (79 to 80 atoms): 67 to 3,671 s each on 16 vCPUs (AMD EPYC, AMD EPYC 9755, Intel Xeon).", "a search for resting places and paths, by the learned potential PET-MAD-S 1.6 (80 atoms): 2,128 s on 8 vCPUs (Intel Xeon).", "r²SCAN+rVV10 climbing elastic band in our DFT code, with a search for lower electronic states at its top, 16 runs (80 atoms): 907 to 4,687 s each on 16 vCPUs (AMD EPYC, Intel Xeon).", "single points in our DFT code, with searches for lower electronic states, by r²SCAN+rVV10, rev-vdW-DF2, RPBE, 5 runs (1 to 80 atoms): 47 to 839 s each on 16 vCPUs (AMD EPYC, AMD EPYC 9755).", "HSE06+rVV10 single point in our DFT code, started from r²SCAN+rVV10's, with searches for lower electronic states, 3 runs (80 atoms): 36 to 42 s each on one H100.", "single points in our DFT code, with searches for lower electronic states, by r²SCAN+rVV10 (79 atoms): 246 s on 16 vCPUs (AMD EPYC).", "HSE06+rVV10 single point in our DFT code, started from r²SCAN+rVV10's, with searches for lower electronic states, 2 runs (1 to 79 atoms): 14 to 35 s each on one H200.", "r²SCAN+rVV10 relaxation of the solid metal in our DFT code (2 atoms): 32 s on 8 vCPUs (AMD EPYC)."]}